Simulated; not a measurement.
{"formula": "Sr2MgSb2", "space_group": "Cmc2_1", "property": "point defect", "of": {"defect": "Li on Sr's site", "site": ["Sr", "4a", 0, 0.0293, 0]}, "method": {"name": "HSE06 supercell at one k-point, with the atoms held where r²SCAN+rVV10 left them after a search in PBEsol, and corrected for its size", "program": "VASP 6.6.1, with our DFT code for the band gap and the permittivities, and pydefect 0.10.1 for the correction"}, "notes": ["Charges from +1 to −1 were calculated, in a supercell of 50 atoms whose images lie 12.2 Å apart. There, at one mean-value k-point, away from Γ, VASP relaxed eleven defect structures with PBEsol, and then, with r²SCAN+rVV10, the best at each charge that the defect held. A relaxation stops, often at its first step in the second functional, once it is predicted to gain under 4 meV more in the first or 8 meV in the second, and that gain is counted. One that runs out of steps may have up to 50 meV left. The size correction (after Kumagai and Oba) uses a static permittivity of 13.9 to 14.4 by axis. Of two sites it is on the one that is lowest at a charge of −1, by 0.33 eV in PBEsol. Its other charges were started only there, and on another site its levels may differ.", "Only the nearest neighbours are listed, so longer bonds may be left out.", "A shallow level's depth isn't the hybrid's own, since the model takes its mass and permittivity from the study in r²SCAN.", "The remaining notes are on the crystal's structure and ground state.", "Without spin–orbit coupling, a narrow gap in r²SCAN+rVV10 of a compound of Sb, Te, Hg or Tl can be too wide as well as too narrow.", "With spin–orbit coupling a gap in r²SCAN+rVV10 is usually too narrow, so it needn't be nearer the real one than the gap without."], "caution": "Some of these results are doubtful; see the notes after them.", "structure": {"cell": {"a": 4.766, "b": 17.834, "c": 7.938}, "sites": [["Sr", "4a", 0, 0.0293, 0], ["Sr", "4a", 0, 0.2027, 0.3264], ["Mg", "4a", 0, 0.4051, 0.1545], ["Sb", "4a", 0, 0.1713, 0.7423], ["Sb", "4a", 0, 0.4364, 0.7891]], "relaxed_in": "r²SCAN+rVV10", "starting_structure": "a calculated one, made by putting other elements into a structure from the Materials Project or the Crystallography Open Database and relaxing it with the learned potential PET-OMat"}, "values": {"host_band_gap_eV": 1.36, "stable_charges": [0, -1], "transition_levels": [{"charges": "0/-1", "above_valence_band_eV": 0.05, "below_conduction_band_eV": 1.32, "kind": "shallow acceptor"}]}, "ground_state": {"method": "r²SCAN+rVV10", "program": "our DFT code", "energy_above_hull_meV_per_atom": 0, "magnetic_order": "none"}, "notes_on_the_results": {"notes": ["VASP then ran HSE06 on two of the defect's structures and on the perfect cell, with the atoms held. Those are the states that were stable in r²SCAN or might become so, and the hybrid hasn't tested any other charge. The valence-band top is the perfect cell's highest level, moved by r²SCAN's step from its k-point to the true top, and the gap of 1.4 eV is HSE06's by our DFT code. These values leave out spin–orbit coupling, which narrows the ground state's gap by 0.16 eV.", "As the Fermi level rises through the gap, the defect's charge goes from 0 to −1. (0/−1) is shallow: no deeper state of its hole was found, and a hydrogen-like model with a calculated band mass of 0.68 free-electron masses binds it by roughly 0.046 eV. No positive state was found to be stable in the gap.", "Counting from the valence-band top, the study from r²SCAN+rVV10's energies, in the same gap, has (0/−1) shallow, about 0.046 eV from the valence-band top by a hydrogen-like model.", "At a charge of −1, it has 5 Sb at 2.91 to 3.49 Å and 4 Mg at 3.47 to 3.54 Å, where Sr had 5 Sb at 3.26 to 3.36 Å and 4 Mg at 3.48 to 3.82 Å.", "In HSE06 some of the charge is in a band at a charge of 0, so that state is left out.", "These further numbers aren't settled. A state at a charge of 0 isn't counted, since some of the charge is in a band. If it is counted, then by HSE06's own states, at 0 and −1, (0/−1) lies 0.13 eV above the valence-band top. The energy of so spread a hole depends on the cell. At its one k-point, the perfect crystal's highest filled level lies 0.13 eV below the valence-band top, and the hole gains up to 0.08 eV by exchange with itself."], "on_the_method": {"known_error": "Only two deep acceptors' levels were checked, which were 0.06 and 0.13 eV deeper than measured."}}, "run_times": {"this_property": ["Our DFT code, r²SCAN single point, 2 runs (10 atoms): 13 s (36 k-points) and 25 s (144 k-points) on 4 vCPUs (AMD EPYC).", "Our DFT code, r²SCAN single point with band energies, 3 runs (10 atoms, 36 k-points): from 17 s (bands at 11 k-points) to 43 s (bands at 62 k-points) on 4 vCPUs (AMD EPYC), summing to 80 s.", "Our DFT code, HSE06 single point with band energies (10 atoms, 48 k-points, bands at 2 k-points): 97 s on 16 vCPUs (Intel Xeon).", "Our DFT code, r²SCAN single point with band energies (10 atoms, 72 k-points, bands at 4 k-points): 14 s on 4 vCPUs (Intel Xeon).", "Our DFT code, r²SCAN DFPT Γ-point phonons, permittivity and Born charges with their ground state (10 atoms, 80 k-points, 270-point k-mesh for the density and further k-points of its own for the field's response): 3.3 min on 16 vCPUs (Intel Xeon).", "pydefect, finite-size charge corrections, 11 runs: 2 to 4 s each on 4 vCPUs (Intel Xeon), summing to 32 s.", "Its runs, timed or not, include those on the perfect crystal, and the semilocal search for the defect's structures."]}}